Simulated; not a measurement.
{"material": "amorphous Si₀.₉Zn₀.₁O₁.₉ on InGaP₂", "family": "amorphous insulators on silicon, germanium and other cubic channels", "design": {"channel": "InGaP2", "host": "Si", "guest": "Zn", "share": 0.1, "nitrogen": 0}, "what": "one cell of amorphous Si₀.₉Zn₀.₁O₁.₉", "formula": "Zn4O76Si36", "method": "Quenched from the melt with the learned potential PET-MAD, which also gave the vibrations, and relaxed with its cell in r²SCAN (our DFT code). The gap with vibrations is from one snapshot, so its difference from the gap at rest is noisy. A gap is at Γ. It passes over one filled level for every 20 anions, and up to as many empty ones that are spread over fewer than ten atoms. The optical permittivity is from r²SCAN in VASP.", "check_against_measurements": {"summary": "This method failed its check, against internal photoemission from one group on 12 channels and photoemission from seven groups on silicon. Between channels, a change in the insulator's conduction edge over the channel's valence edge was 0.68 eV off (root mean square), where 0.5 was allowed and predicting no change gives 0.70. A change of insulator was 0.69 eV off for electrons, against 0.64, and 0.87 for holes, against 0.92. Without silica, both were about twice as far off as predicting no change. Against internal photoemission, the conduction edges of insulators other than silica lay 0.5 eV too low on silicon, on average, and 0.5 eV too high on germanium. Barriers for holes were 0.7 eV too high on average, and Al₂O₃'s and HfO₂'s on silicon 0.9 to 2.3 eV too high. Nine of the alloy channels weren't compared, SiGe among them. The channel's gap, which the barrier for electrons subtracts, is unchecked, as are the density, the permittivity and the bonds.", "properties": {}}, "caveats": ["By our own rule, a cell is partly crystallised if its cations' strongest Bragg peak is over half a perfect crystal's. Glassy ones have 0.15 to 0.4 of it, and some lie between.", "The hybrid's gaps of these glasses can miss those of real films by about 2 eV either way. Silica's is 9.9 eV against a measured 8.9 (Afanas'ev and Stesmans, 2000)."], "quench_ps": 13.8, "partly_crystallised": false, "density_g_cm3": 2.342, "optical_permittivity_zz": 2.145, "gap_ev": {"r2scan": 5.21, "hse06": 6.455, "dielectric_dependent_pbe0": 9.476, "dielectric_dependent_pbe0_with_vibrations": 9.128}, "cations": {"Si": {"anions_around": 4.0, "median_bond_angstrom": 1.62}, "Zn": {"anions_around": 2.5, "median_bond_angstrom": 1.798}}, "largest_force_left_ev_angstrom": 0.051, "structure_from_learned_potential": {"lattice_angstrom": [[12.051, 0.0, 0.0], [0.0, 12.051, 0.0], [0.0, 0.0, 12.051]], "sites_fractional": [["O", 0.7608, 0.9596, 0.8566], ["Si", 0.3129, 0.1968, 0.6668], ["O", 0.4218, 0.2238, 0.597], ["O", 0.6113, 0.1196, 0.5644], ["Si", 0.1845, 0.4885, 0.9456], ["O", 0.7618, 0.5413, 0.0522], ["Zn", 0.3861, 0.6369, 0.9934], ["O", 0.6312, 0.5421, 0.6509], ["Si", 0.5753, 0.4804, 0.5454], ["O", 0.4439, 0.5201, 0.5511], ["O", 0.1052, 0.1011, 0.1188], ["Si", 0.7278, 0.419, 0.0158], ["O", 0.7278, 0.3493, 0.3406], ["Si", 0.5916, 0.9673, 0.1589], ["O", 0.1786, 0.4723, 0.0809], ["O", 0.6639, 0.0041, 0.0531], ["Si", 0.2001, 0.9815, 0.5769], ["Si", 0.4767, 0.155, 0.2904], ["O", 0.2708, 0.9229, 0.2262], ["Zn", 0.4303, 0.0537, 0.9494], ["O", 0.739, 0.9532, 0.6404], ["O", 0.1666, 0.1588, 0.9217], ["O", 0.4717, 0.9184, 0.1171], ["O", 0.1959, 0.371, 0.8802], ["O", 0.8032, 0.5424, 0.2665], ["Si", 0.6268, 0.987, 0.5787], ["O", 0.0744, 0.0141, 0.5988], ["O", 0.9208, 0.1575, 0.2317], ["Si", 0.3102, 0.9709, 0.3477], ["O", 0.0063, 0.2239, 0.6232], ["O", 0.5888, 0.3475, 0.5595], ["Si", 0.083, 0.4765, 0.4233], ["O", 0.6387, 0.5198, 0.4327], ["O", 0.3477, 0.6726, 0.4299], ["O", 0.2801, 0.5725, 0.912], ["O", 0.1085, 0.4795, 0.2922], ["O", 0.154, 0.5573, 0.5113], ["Si", 0.0417, 0.5526, 0.5958], ["Si", 0.1818, 0.8151, 0.9619], ["O", 0.0998, 0.7301, 0.0219], ["O", 0.4112, 0.4445, 0.1221], ["Si", 0.6607, 0.7881, 0.4406], ["Si", 0.5332, 0.5005, 0.1063], ["O", 0.8064, 0.7337, 0.155], ["Si", 0.1448, 0.4006, 0.1881], ["Si", 0.0055, 0.1897, 0.1316], ["Zn", 0.904, 0.03, 0.3477], ["O", 0.3929, 0.8145, 0.7747], ["O", 0.2544, 0.3259, 0.214], ["O", 0.4695, 0.7374, 0.5878], ["O", 0.2891, 0.6578, 0.6574], ["Si", 0.5372, 0.2273, 0.5301], ["O", 0.9388, 0.1983, 0.013], ["O", 0.0066, 0.6534, 0.6766], ["Si", 0.5018, 0.8121, 0.6952], ["Si", 0.9676, 0.0967, 0.6004], ["O", 0.6311, 0.9192, 0.4624], ["O", 0.9566, 0.5941, 0.0993], ["O", 0.2157, 0.9802, 0.4419], ["O", 0.798, 0.6466, 0.7309], ["Si", 0.2581, 0.2557, 0.9019], ["Si", 0.0088, 0.6386, 0.9831], ["O", 0.5182, 0.6239, 0.0611], ["Si", 0.3806, 0.6394, 0.5571], ["Si", 0.6769, 0.0407, 0.9242], ["O", 0.5948, 0.4196, 0.0131], ["O", 0.9005, 0.0858, 0.4872], ["O", 0.3365, 0.212, 0.8004], ["O", 0.3018, 0.804, 0.0326], ["O", 0.1348, 0.9402, 0.9696], ["O", 0.6599, 0.8749, 0.2219], ["O", 0.1937, 0.7801, 0.8322], ["O", 0.6041, 0.7445, 0.7512], ["Si", 0.3628, 0.3205, 0.1339], ["Si", 0.8273, 0.9536, 0.7396], ["O", 0.4526, 0.2401, 0.1902], ["O", 0.7718, 0.7755, 0.3677], ["O", 0.9029, 0.0612, 0.7146], ["O", 0.5991, 0.4911, 0.2223], ["O", 0.7689, 0.3097, 0.0961], ["Si", 0.1799, 0.0597, 0.013], ["O", 0.2148, 0.282, 0.6377], ["Si", 0.8317, 0.6036, 0.1496], ["Si", 0.2722, 0.7762, 0.7234], ["O", 0.7994, 0.3658, 0.9125], ["Si", 0.82, 0.248, 0.9801], ["O", 0.3908, 0.7458, 0.226], ["Si", 0.9118, 0.7099, 0.7585], ["O", 0.2804, 0.07, 0.638], ["O", 0.4029, 0.8842, 0.3915], ["O", 0.2278, 0.8615, 0.6299], ["O", 0.9659, 0.523, 0.4819], ["Si", 0.4258, 0.7554, 0.3569], ["O", 0.3646, 0.0909, 0.3267], ["O", 0.0558, 0.4355, 0.6633], ["Si", 0.3574, 0.8523, 0.1489], ["O", 0.0631, 0.5367, 0.9154], ["O", 0.0451, 0.3156, 0.1598], ["O", 0.8784, 0.9239, 0.2438], ["O", 0.5195, 0.2213, 0.3973], ["Zn", 0.8134, 0.2638, 0.2574], ["O", 0.31, 0.044, 0.0358], ["O", 0.6944, 0.7286, 0.5553], ["Si", 0.6938, 0.4748, 0.3174], ["O", 0.3372, 0.2722, 0.0102], ["O", 0.93, 0.6959, 0.8909], ["Si", 0.6809, 0.6645, 0.6714], ["O", 0.9022, 0.8415, 0.7341], ["O", 0.57, 0.071, 0.2419], ["O", 0.7399, 0.1595, 0.9256], ["Si", 0.7857, 0.8309, 0.2455], ["O", 0.5557, 0.7316, 0.3768], ["O", 0.0987, 0.3484, 0.4651], ["Si", 0.0928, 0.3214, 0.5989], ["O", 0.5554, 0.0505, 0.8715], ["O", 0.5267, 0.9366, 0.6546]]}, "structure_after_r2scan": {"lattice_angstrom": [[12.575, 0.189, 0.256], [0.189, 12.006, -0.074], [0.256, -0.074, 11.696]], "sites_fractional": [["O", 0.7378, 0.9697, 0.8388], ["Si", 0.3076, 0.2017, 0.6557], ["O", 0.4052, 0.238, 0.5749], ["O", 0.5844, 0.1149, 0.5661], ["Si", 0.1903, 0.5004, 0.9393], ["O", 0.7699, 0.5413, 0.0399], ["Zn", 0.3942, 0.6248, 0.9892], ["O", 0.6363, 0.532, 0.6596], ["Si", 0.5791, 0.4754, 0.5523], ["O", 0.4543, 0.5199, 0.5634], ["O", 0.1203, 0.1106, 0.121], ["Si", 0.7403, 0.4166, 0.0091], ["O", 0.731, 0.3475, 0.3421], ["Si", 0.5772, 0.9508, 0.1494], ["O", 0.1813, 0.4827, 0.0776], ["O", 0.6448, 0.9921, 0.0408], ["Si", 0.2047, 0.9816, 0.586], ["Si", 0.4687, 0.1467, 0.2882], ["O", 0.2773, 0.9253, 0.2279], ["Zn", 0.4371, 0.0976, 0.9454], ["O", 0.7368, 0.9682, 0.6189], ["O", 0.1768, 0.1662, 0.9175], ["O", 0.4661, 0.9011, 0.1074], ["O", 0.1983, 0.3798, 0.8743], ["O", 0.7975, 0.5405, 0.2607], ["Si", 0.6155, 0.9849, 0.5837], ["O", 0.0847, 0.0147, 0.6237], ["O", 0.9353, 0.1627, 0.2326], ["Si", 0.3115, 0.9695, 0.3536], ["O", 0.004, 0.2202, 0.624], ["O", 0.5834, 0.3408, 0.5597], ["Si", 0.0809, 0.4761, 0.4254], ["O", 0.6395, 0.5183, 0.4364], ["O", 0.3568, 0.666, 0.4359], ["O", 0.2894, 0.5744, 0.9077], ["O", 0.1111, 0.4869, 0.2922], ["O", 0.1411, 0.5557, 0.519], ["Si", 0.0291, 0.5487, 0.6014], ["Si", 0.1811, 0.817, 0.971], ["O", 0.0879, 0.7454, 0.0296], ["O", 0.4266, 0.4339, 0.1223], ["Si", 0.6491, 0.781, 0.4441], ["Si", 0.5418, 0.4915, 0.1035], ["O", 0.8076, 0.7335, 0.1492], ["Si", 0.15, 0.4069, 0.1848], ["Si", 0.0196, 0.1971, 0.1305], ["Zn", 0.907, 0.0247, 0.3374], ["O", 0.3898, 0.8114, 0.7884], ["O", 0.2576, 0.3343, 0.21], ["O", 0.47, 0.7401, 0.5944], ["O", 0.2964, 0.6557, 0.6646], ["Si", 0.5258, 0.2281, 0.5228], ["O", 0.9571, 0.2047, 0.0099], ["O", 0.9896, 0.6528, 0.6796], ["Si", 0.4996, 0.807, 0.7099], ["Si", 0.9775, 0.0901, 0.6026], ["O", 0.6099, 0.9106, 0.4683], ["O", 0.9558, 0.592, 0.0948], ["O", 0.2136, 0.9767, 0.4466], ["O", 0.7879, 0.6467, 0.7427], ["Si", 0.2603, 0.2644, 0.8944], ["Si", 0.0097, 0.6508, 0.9825], ["O", 0.52, 0.6133, 0.0547], ["Si", 0.3903, 0.6389, 0.5651], ["Si", 0.6743, 0.0569, 0.9251], ["O", 0.6128, 0.4125, 0.0095], ["O", 0.9337, 0.0703, 0.4794], ["O", 0.3395, 0.2204, 0.789], ["O", 0.2935, 0.7945, 0.0394], ["O", 0.1484, 0.9476, 0.9741], ["O", 0.6472, 0.8593, 0.2105], ["O", 0.1931, 0.7762, 0.8389], ["O", 0.5926, 0.7312, 0.7657], ["Si", 0.3653, 0.3189, 0.1298], ["Si", 0.8139, 0.959, 0.725], ["O", 0.4406, 0.2227, 0.18], ["O", 0.7578, 0.7759, 0.3663], ["O", 0.8964, 0.0581, 0.709], ["O", 0.6032, 0.487, 0.2217], ["O", 0.7879, 0.3178, 0.099], ["Si", 0.195, 0.0667, 0.0102], ["O", 0.2029, 0.2784, 0.6387], ["Si", 0.832, 0.6023, 0.1422], ["Si", 0.2774, 0.7752, 0.7322], ["O", 0.8093, 0.3532, 0.9031], ["Si", 0.838, 0.2445, 0.9831], ["O", 0.3904, 0.7379, 0.2273], ["Si", 0.8958, 0.7124, 0.7625], ["O", 0.286, 0.0718, 0.6334], ["O", 0.3998, 0.8795, 0.3954], ["O", 0.2397, 0.8633, 0.6381], ["O", 0.9632, 0.5195, 0.4833], ["Si", 0.4277, 0.7501, 0.3587], ["O", 0.3627, 0.0908, 0.3423], ["O", 0.0428, 0.4311, 0.6696], ["Si", 0.3565, 0.8435, 0.1484], ["O", 0.0782, 0.5583, 0.907], ["O", 0.0559, 0.323, 0.1582], ["O", 0.8463, 0.9339, 0.2369], ["O", 0.5208, 0.2215, 0.3847], ["Zn", 0.8281, 0.2682, 0.261], ["O", 0.3204, 0.0502, 0.0238], ["O", 0.6844, 0.723, 0.5618], ["Si", 0.6945, 0.4725, 0.3157], ["O", 0.3402, 0.279, 1.0], ["O", 0.9257, 0.7045, 0.8955], ["Si", 0.6762, 0.657, 0.6814], ["O", 0.8794, 0.8405, 0.7258], ["O", 0.5524, 0.0527, 0.2391], ["O", 0.7644, 0.145, 0.955], ["Si", 0.77, 0.831, 0.2402], ["O", 0.5528, 0.7244, 0.3765], ["O", 0.0972, 0.3462, 0.4633], ["Si", 0.0857, 0.3174, 0.6005], ["O", 0.5671, 0.113, 0.8799], ["O", 0.5351, 0.9317, 0.6806]]}, "run_times": ["r²SCAN and HSE06 on the channel's crystal in our DFT code (8 atoms): 85 s on 16 vCPUs (Intel Xeon).", "melt, quench and vibrations of the glass with PET-MAD, 6 runs (116 atoms): 1,247 to 2,965 s each on 4 vCPUs (AMD EPYC, Intel Xeon).", "r²SCAN relaxation of the glass in our DFT code, 6 runs (116 atoms): 167 to 259 s each on 16 vCPUs (AMD EPYC, Intel Xeon).", "levels of the glass in our DFT code, once with HSE06 and twice with dielectric-dependent PBE0, 6 runs (116 atoms): 216 to 389 s each on 16 vCPUs (AMD EPYC, Intel Xeon).", "melt and quench of the insulator on the channel with PET-MAD, 10 runs (248 atoms): 866 to 2,378 s each on 16 vCPUs (AMD EPYC, Intel Xeon).", "r²SCAN relaxation of the stack in our DFT code, 10 runs (248 atoms): 156 to 440 s each on 16 vCPUs (AMD EPYC, Intel Xeon)."]}